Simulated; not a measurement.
{"formula": "CsAg3SeS", "space_group": "P3m1", "property": "effective masses", "method": {"name": "r²SCAN+rVV10 without spin–orbit coupling or phonons, as the bare bands' conductivity masses, averaged over each edge's carriers at 300 K", "program": "The DFT code and BoltzTraP2 26.3.1", "known_error": "In our tests against HSE06 with spin–orbit coupling, r²SCAN's mean masses were 8% off for the electrons of 12 semiconductors and 13% off for the holes of nine, which were mostly too light."}, "notes": ["A carrier's mass is the harmonic mean over directions.", "The distance to the next band is the least at one k-point, among the states within 0.1 eV of the edge.", "Spin–orbit coupling splits a degenerate valence top, and can make the holes' density-of-states mass lighter.", "Coordinates of k are in the reciprocal axes of the conventional cell.", "The remaining notes are on the crystal's structure and ground state.", "r²SCAN+rVV10 puts Cu's and Ag's filled d levels too high, so such a compound's gap is typically 0.6 to 1.1 eV too narrow, and can close."], "values": {"electron_mass_mₑ": 0.57, "electron_masses_by_direction_mₑ": {"in the ab plane": 0.53, "along c": 0.64}, "electron_density_of_states_mass_mₑ": 0.82, "effective_density_of_conduction_states_at_300_K_per_cm3": 1.9e+19, "conduction_bottom_at": "near k = (0, 0, 0.1)", "distance_to_the_next_conduction_band_eV": 0.3, "hole_mass_mₑ": 0.68, "hole_masses_by_direction_mₑ": {"in the ab plane": 0.57, "along c": 1.1}, "hole_density_of_states_mass_mₑ": 1.1, "effective_density_of_valence_states_at_300_K_per_cm3": 3e+19, "valence_top_at": "A", "distance_to_the_next_valence_band_eV": 0.0}, "structure": {"cell": {"a": 5.92, "c": 5.961}, "sites": [["Cs", "1a", 0, 0, 0], ["Ag", "3d", 0.5006, 0.4994, 0.4809], ["Se", "1b", "1/3", "2/3", 0.7836], ["S", "1c", "2/3", "1/3", 0.1998]], "relaxed_in": "r²SCAN+rVV10", "starting_structure": "a calculated one from the Open Quantum Materials Database"}, "ground_state": {"method": "r²SCAN+rVV10", "program": "dft", "energy_above_hull_meV_per_atom": 40, "magnetic_order": "none"}, "notes_on_the_results": {"notes": ["Two bands meet at the valence top, to within 5 meV."]}, "run_times": {"this_property": ["r²SCAN+rVV10 single point with band energies, 3 runs (6 atoms, 4×4×4 k-mesh): from 7 s (bands at 25 k-points) to 14 s (bands at 42 k-points) on 4 vCPUs (Intel Xeon), summing to 29 s.", "r²SCAN+rVV10 single point with band energies, 4 runs (6 atoms, 4×4×4 k-mesh): from 10 s (bands at 197 k-points) to 19 s (bands at 245 k-points) on 16 vCPUs, summing to 53 s.", "BoltzTraP2, band interpolation and Boltzmann transport (6 atoms, 4 bands, 469 irreducible k-points): 23 s on 4 vCPUs (Intel Xeon).", "Together these used 18 vCPU-minutes."]}}